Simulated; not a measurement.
{"formula": "KUSi2O7", "space_group": "P4/mbm", "property": "altermagnetism and spin splitting", "method": {"name": "r²SCAN+U (U = 1 eV on uranium)", "program": "dft", "known_error": "Its classing of a given order agreed with a second analysis for all 137 antiferromagnets in our tests, so it is as sure as the calculated order and structure."}, "notes": ["The values leave out spin–orbit coupling.", "The remaining notes are on the crystal's structure and ground state.", "The moments on uranium are the spins alone, without the orbital moment, which opposes the spin and is usually as large or larger. The real moments on uranium, and their order, may be quite different, or they may vanish.", "In our tests on UO₂, CeO₂ and CeF₃, the gap in r²SCAN+U was about 1 to 3 eV too narrow (against the measured gaps in Chen and Kaltsoyannis, J. Phys. Chem. C 126, 11426, 2022; Lukens et al., Chemical Science, 2023; and Itoh et al., Journal of Luminescence, 2009).", "With spin–orbit coupling a gap in r²SCAN+U is usually too narrow, so it needn't be nearer the real one than the gap without.", "r²SCAN+U can choose the wrong magnetic order, or give one to a crystal that really has none."], "caution": "The crystal's structure or ground state is in some doubt; see the notes after the results.", "values": {"is_altermagnet": false, "largest_spin_moment_within_a_sphere_μB": 0.89, "best_other_order_less_best_altermagnet_meV_per_magnetic_atom": -8.6}, "structure": {"cell": {"a": 9.192, "c": 8.293}, "sites": [["K", "4g", 0.1801, 0.6801, 0], ["U", "4e", 0, 0, 0.2503], ["Si", "8k", 0.3804, 0.8804, 0.3054], ["O", "2a", 0, 0, 0], ["O", "2b", 0, 0, 0.5], ["O", "4f", 0, 0.5, 0.243], ["O", "4h", 0.3785, 0.8785, 0.5], ["O", "16l", 0.0728, 0.2249, 0.2319]], "relaxed_in": "r²SCAN+U (U = 1 eV on uranium)", "starting_structure": "a measured one from the Crystallography Open Database"}, "ground_state": {"method": "r²SCAN+U", "program": "dft", "energy_above_hull_meV_per_atom": 0, "magnetic_order": "antiferromagnetic"}, "notes_on_the_results": {"notes": ["In the calculated order, spins are opposed in all of the U–U pairs at 4.15 Å. The real crystal's pattern can be another.", "It isn't an altermagnet, since an inversion takes one spin's atoms to the other's, which makes the two spins' bands the same at every k-point. Of the orders that were searched, the best altermagnet lies 8.6 meV per U higher. That compares the best order of each sort on the structure and k-points of the search's rougher runs, and so leaves out what each gains by relaxing.", "The remaining notes are on the crystal's structure and ground state.", "The ground state's band edges weren't searched for again with spin–orbit coupling, so its gap with that may be too wide."]}}